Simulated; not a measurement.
{"fragment": "MoO(N(CH3)2)", "formula": "MoC2H6NO", "face": "Mo(110)", "about": "Part of a network of reactions for the thermal atomic layer deposition of Mo on itself. The slab was cut from the crystal at rev-vdW-DF2's lattice (a = 3.149 Å), and is 6.7 Å thick, with its lowest 50% of atoms held. In rev-vdW-DF2's tests of this slab with Cl, CO and an adatom, a finer k-mesh than the energies' moved an energy of adsorption by up to 0.03 eV (1.5%), a wider cell (where the site was the same) by 0.02 eV (0.8%), and more held layers by 0.02 eV (0.9%), where the percentages are of those energies' mean size. ", "method": "Plane-wave PAW DFT. rev-vdW-DF2 made the structures and vibrations, from starts that learned potentials proposed, and r²SCAN+rVV10, optB88-vdW and RPBE are single points on those structures. optB88-vdW is close kin to rev-vdW-DF2, so their agreement shows little, and RPBE has no dispersion, so it binds large fragments too weakly. A star marks what is adsorbed. Each fragment is alone in its cell on a clean face, where a film that grows is crowded and rough. Energies are electronic, with no zero-point energy unless they say so. The slab is Mo64, with its lowest 32 atoms held, in a cell of 1.12 nm² by 25 Å, with a dipole correction. Its k-mesh is 2×2 shifted for structures and 3×3 for energies, which are extrapolated from a Gaussian smearing of 0.2 eV. Each energy had a search for lower electronic states. rev-vdW-DF2's also tested for a magnet, and the other methods have spin only where it found one. Free molecules and solids were relaxed in rev-vdW-DF2 too, in cells and meshes of their own, and each method has one cutoff for them and the slab. Atoms count as bonded within 1.22 times the sum of their covalent radii plus 0.1 Å, and hollows of different stacking aren't told apart. Wavenumbers are with the slab held still, so by the reduced mass the stretch of a bond to one of its atoms is too low, by up to about half where that atom is much the lighter.", "search": "The learned potential PET-MAD relaxed 112 starts, which were made by docking it at random sites. It then tried 96 changes to the lowest. Another learned potential relaxed 144 more starts. DFT relaxed 5 of the proposed structures.", "known_errors": ["Against 9 binding energies of H, O and small molecules on Ru, Rh and Ir, derived from measurements, the mean absolute error was 0.33 eV (29% of the mean size) in rev-vdW-DF2, 0.49 (43%) in r²SCAN+rVV10, 0.33 (29%) in optB88-vdW and 0.29 (25%) in RPBE. In rev-vdW-DF2, all of them were too strong. RPBE's error is mostly that of NH₃ and two alkanes, which it binds too weakly or not at all. In rev-vdW-DF2, 7 differences between them of over 0.2 eV (0.61 on average) were 25% off, and 100% had the right sign. So rev-vdW-DF2 missed our pass mark (0.2 eV and 25%, with differences under 50% off and 85% right in sign). Trends between faces are barely tested. No measured case had a halogen, a precursor or a large ligand, or was on Mo or a compound.", "In all 26 whole reactions that were checked against tabulated enthalpies (of metal halides, carbonyls and RuO₄), all four methods put the way from the gaseous precursor to the film too far uphill, by a mean 1.6 to 1.9 eV a molecule (47% to 57% of the mean size). Their spread doesn't show this error, and how it's shared among the steps is unknown.", "A random 75 early fragments were searched again, about three times as hard and from another seed. In rev-vdW-DF2 that found a state over 0.1 eV lower (3% of a mean formation energy) in 6 of them, by at most 0.8 eV. The larger ones among them had had about 50 to 65 starts on PET-MAD, where later ones have 112."], "first_starts_that_became_something_else_on_PET-MAD": {"Mo(N(CH3)2)* + O*": 1, "MoO* + N(CH3)2*": 1}, "formation_energy_eV": {"reaction": "Mo(solid) + 2 CH4(g) + NH3(g) + H2O(g) → MoO(N(CH3)2)* + 3.5 H2(g)", "rev-vdW-DF2": -0.09, "r²SCAN+rVV10": 0.01, "optB88-vdW": -0.31, "RPBE": 1.49, "range": "1.80 eV, 379% of their mean size (0.32 eV without RPBE)", "signs": "differ, but only by RPBE's"}, "in_rev-vdW-DF2": {"bonded": "Mo to 4 Mo; N to 1 Mo; O to 3 Mo", "bonds_to_the_slab_Å": {"Mo1–Mo(s)": [2.41, 2.46, 2.72, 3.05], "N6–Mo(s)": [2.24], "O11–Mo(s)": [2.1, 2.12, 2.22]}, "own_bonds_Å": {"Mo1–N6": 2.12, "C2–N6": 1.47, "N6–C7": 1.48, "Mo1–O11": 2.14}, "bader_charge_e": -1.11, "bader_charges_e": {"Mo1": 0.54, "C2": 0.31, "N6": -1.1, "C7": 0.28, "O11": -1.14}, "work_function_eV": {"clean": 4.84, "with_it": 4.06}, "d_band_centre_of_the_bonded_atoms_when_clean_eV": -0.21, "largest_move_of_a_slab_atom_Å": 0.22, "wavenumbers_cm-1": "70 91 113 153 159 219 229 257 278 283 322 360 422 457 495 895 994 1055 1092 1106 1180 1363 1385 1399 1417 1426 1432 2844 2865 2904 2917 2930 2996", "poses_and_their_eV_above_it_on_the_structures_mesh": [["Mo to 4 Mo; N to 1 Mo; O to 3 Mo", 0.0], ["Mo to 4 Mo; N to 1 Mo; O to 1 Mo", 0.12], ["Mo to 4 Mo; N to 1 Mo; O to 3 Mo", 0.27], ["Mo to 4 Mo; N to 1 Mo; O to 2 Mo", 0.38], ["Mo to 4 Mo; N to 1 Mo; O to 2 Mo", 0.43]], "structure_Å": "Mo1 0.00 0.00 1.86; C2 -1.00 2.73 3.06; H3 -1.83 3.47 3.03; H4 -0.72 2.56 4.12; H5 -0.13 3.15 2.54; N6 -1.42 1.47 2.42; C7 -2.52 0.90 3.23; H8 -2.21 0.80 4.29; H9 -3.40 1.56 3.19; H10 -2.81 -0.09 2.85; O11 0.57 -2.01 1.39; Mo(s) 2.10 -1.35 0.10; Mo(s) 1.10 1.27 0.05; Mo(s) -0.82 -1.26 -0.02; Mo(s) -1.67 1.37 0.20; Mo(s) 0.25 -3.80 0.11"}, "run_times": ["a search for a fragment's poses with the learned potential PET-MAD (75 atoms): 366 s on 16 vCPUs (AMD EPYC).", "relaxations with a learned potential, and not DFT (75 atoms): 24 s on one shared H100.", "rev-vdW-DF2 relaxation of a slab, 6 runs (64 to 75 atoms): 29 to 237 s each on 16 vCPUs (AMD EPYC).", "rev-vdW-DF2 single point on a slab, with a search for lower electronic states, 3 runs (64 to 75 atoms): 20 to 387 s each on 16 vCPUs (AMD EPYC).", "r²SCAN+rVV10 single point on a slab, with a search for lower electronic states, 2 runs (64 to 75 atoms): 130 to 166 s each on 16 vCPUs (AMD EPYC).", "optB88-vdW single point on a slab, with a search for lower electronic states, 2 runs (64 to 75 atoms): 41 to 53 s each on 16 vCPUs (AMD EPYC).", "RPBE single point on a slab, with a search for lower electronic states, 2 runs (64 to 75 atoms): 39 to 45 s each on 16 vCPUs (AMD EPYC).", "rev-vdW-DF2 force constants of an adsorbate by finite differences in the DFT code, 2 runs (75 atoms): 426 to 462 s each on 16 vCPUs (AMD EPYC)."]}